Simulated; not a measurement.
{"material": "Mo(110) on ZrSi(210) (FeB structure)", "family": "metal films on silicides and a germanide", "design": {"metal": "Mo(110)", "substrate": "ZrSi(210)"}, "interface": "Mo(110) on ZrSi(210) (FeB structure)", "metal_structure": "bcc", "model": "A clean film on a clean face, at 0 K. It is strained to a common cell with at least six of its atoms to a layer, and never to a smaller one or a multiple of that, even where the two lattices match, so it usually meets the face at many different sites. The work of adhesion is the work to part them, or twice the metal's surface energy if that is less. The contact angle follows from it by the Young–Dupré equation.", "method": "r²SCAN+rVV10 with PAW at 450 eV, in the DFT code. The learned potential PET-MAD searched for the face's reconstruction and the film's placing, and DFT relaxed the lowest that it found, with the ceramic's lower half held and the film's outer layers rigid. There is no dipole correction. Each material's crystal and surface energy, and an insulator's band edges, were calculated once beforehand, and aren't among this design's timed runs.", "check_against_measurements": {"summary": "No measurement of wetting was found for these crystals, so the values are unchecked. On insulating oxides and halides, the same method's changes were 0.73 J/m² off, against 0.84 for predicting none.", "properties": {}}, "work_of_adhesion_J_per_m2": 4.09, "work_to_part_J_per_m2": 4.09, "work_to_part_before_sides_relax_J_per_m2": 4.41, "work_to_part_by_PET_MAD_J_per_m2": 3.64, "given_back_as_sides_relax_J_per_m2": {"film": 0.15, "ceramic": 0.18}, "contact_angle_degrees": 78, "metal_surface_energy_J_per_m2": 3.37, "ceramic_surface_energy_mean_of_both_faces_J_per_m2": 1.79, "first_layer_above_highest_ceramic_atom_angstrom": 1.95, "first_layer_to_nearest_ceramic_atom": {"Mo–Si": {"least_angstrom": 2.48, "mean_angstrom": 2.69, "film_atoms": 16, "film_atoms_near_the_least": 13, "near_means_within_angstrom": 0.35}, "Mo–Zr": {"least_angstrom": 2.79, "mean_angstrom": 2.99, "film_atoms": 16, "film_atoms_near_the_least": 13, "near_means_within_angstrom": 0.35}}, "in_the_top_angstrom_of_a_cell_of_the_bare_face": "4 Si and 4 Zr", "area_angstrom2": 109.4, "film_principal_strains": [0.0155, -0.0366], "angle_as_laid_between_film_shortest_in_plane_bond_and_face_shortest_repeat_degrees": 0.0, "k_mesh": [5, 2, 1], "crystals": ["ZrSi is indexed in Pnma, with a = 6.993 Å, b = 3.785 Å, c = 5.306 Å, as DFT relaxed it. It started from the Materials Project's entry mp-893, which PET-MAD relaxed first."], "structure_relaxed_by_PET_MAD": {"cell_angstrom": [[0.0, 5.306, 0.0], [-20.613, 0.0, 0.0], [0.0, 0.0, 28.431]], "elements": ["Si", "Si", "Si", "Si", "Zr", "Zr", "Zr", "Zr", "Zr", "Zr", "Zr", "Zr", "Si", "Si", "Si", "Si", "Si", "Si", "Si", "Si", "Zr", "Zr", "Zr", "Zr", "Zr", "Zr", "Zr", "Zr", "Si", "Si", "Si", "Si", "Si", "Si", "Si", "Si", "Zr", "Zr", "Zr", "Zr", "Zr", "Zr", "Zr", "Zr", "Si", "Si", "Si", "Si", "Si", "Si", "Si", "Si", "Zr", "Zr", "Zr", "Zr", "Zr", "Zr", "Zr", "Zr", "Si", "Si", "Si", "Si", "Mo", "Mo", "Mo", "Mo", "Mo", "Mo", "Mo", "Mo", "Mo", "Mo", "Mo", "Mo", "Mo", "Mo", "Mo", "Mo", "Mo", "Mo", "Mo", "Mo", "Mo", "Mo", "Mo", "Mo", "Mo", "Mo", "Mo", "Mo", "Mo", "Mo", "Mo", "Mo", "Mo", "Mo", "Mo", "Mo", "Mo", "Mo", "Mo", "Mo", "Mo", "Mo", "Mo", "Mo", "Mo", "Mo", "Mo", "Mo", "Mo", "Mo", "Mo", "Mo", "Mo", "Mo", "Mo", "Mo", "Mo", "Mo", "Mo", "Mo", "Mo", "Mo", "Mo", "Mo"], "positions_angstrom": [[-3.272, 1.898, 5.5], [-13.578, 1.898, 5.5], [-8.425, 0.754, 5.5], [-18.731, 0.754, 5.5], [-0.593, 2.005, 5.85], [-10.899, 2.005, 5.85], [-5.746, 0.648, 5.85], [-16.052, 0.648, 5.85], [-2.663, 4.64, 6.326], [-12.97, 4.64, 6.326], [-7.816, 3.319, 6.326], [-18.122, 3.319, 6.326], [-5.083, 3.349, 6.205], [-15.389, 3.349, 6.205], [-10.236, 4.609, 6.206], [-20.542, 4.609, 6.206], [-6.059, 1.963, 8.141], [-16.365, 1.963, 8.141], [-0.906, 0.69, 8.142], [-11.212, 0.69, 8.142], [-3.336, 1.999, 8.307], [-13.642, 1.999, 8.307], [-8.488, 0.654, 8.307], [-18.795, 0.654, 8.307], [-5.422, 4.644, 8.825], [-15.728, 4.644, 8.825], [-0.268, 3.316, 8.825], [-10.575, 3.316, 8.825], [-7.848, 3.38, 8.988], [-18.154, 3.38, 8.988], [-2.694, 4.579, 8.988], [-13.001, 4.579, 8.988], [-8.774, 1.924, 10.708], [-19.085, 1.899, 10.708], [-3.634, 0.733, 10.696], [-13.922, 0.757, 10.734], [-6.056, 1.998, 10.901], [-16.369, 2.001, 10.879], [-0.909, 0.632, 10.872], [-11.217, 0.685, 10.898], [-8.118, 4.672, 11.442], [-18.437, 4.62, 11.447], [-2.966, 3.302, 11.432], [-13.28, 3.336, 11.47], [-0.238, 3.301, 11.516], [-10.547, 3.342, 11.502], [-5.389, 4.645, 11.528], [-15.698, 4.635, 11.529], [-6.29, 0.824, 13.978], [-16.683, 0.679, 13.341], [-1.185, 1.917, 13.352], [-11.4, 1.841, 13.997], [-8.746, 2.072, 13.426], [-19.073, 1.914, 13.468], [-3.563, 0.651, 13.412], [-13.96, 0.724, 13.508], [-0.582, 4.601, 13.81], [-10.896, 4.573, 13.777], [-5.707, 3.427, 13.847], [-16.074, 3.288, 13.815], [-2.99, 3.317, 14.197], [-13.441, 3.479, 14.273], [-8.276, 4.692, 14.181], [-18.53, 4.538, 14.254], [-14.728, 4.577, 16.276], [-14.734, 7.224, 16.211], [-17.268, 6.248, 15.994], [-19.853, 5.376, 16.278], [-17.353, 8.875, 16.298], [-19.909, 8.026, 16.178], [-22.429, 6.977, 15.998], [-25.142, 5.88, 16.163], [-27.603, 4.785, 16.307], [-22.513, 4.398, 16.289], [-25.005, 8.487, 16.315], [-27.669, 7.443, 16.216], [-30.219, 6.392, 16.121], [-32.806, 5.494, 16.171], [-30.203, 3.718, 16.212], [-32.754, 8.125, 16.292], [-13.451, 3.711, 18.46], [-13.45, 6.352, 18.456], [-16.034, 5.396, 18.436], [-18.583, 4.43, 18.447], [-16.026, 8.012, 18.441], [-18.585, 7.063, 18.442], [-21.174, 6.11, 18.442], [-23.744, 5.087, 18.43], [-26.344, 4.016, 18.468], [-21.166, 8.729, 18.428], [-23.743, 7.707, 18.406], [-26.339, 6.674, 18.442], [-28.935, 5.652, 18.432], [-31.496, 4.679, 18.451], [-28.943, 8.298, 18.446], [-31.494, 7.305, 18.453], [-14.739, 4.54, 20.708], [-14.739, 7.193, 20.708], [-17.316, 6.198, 20.708], [-19.892, 5.203, 20.708], [-17.316, 8.851, 20.708], [-19.892, 7.856, 20.708], [-22.469, 6.861, 20.708], [-25.046, 5.866, 20.708], [-27.622, 4.871, 20.708], [-22.469, 4.208, 20.708], [-25.046, 8.519, 20.708], [-27.622, 7.524, 20.708], [-30.199, 6.529, 20.708], [-32.775, 5.534, 20.708], [-30.199, 3.876, 20.708], [-32.775, 8.188, 20.708], [-13.451, 3.71, 22.931], [-13.451, 6.364, 22.931], [-16.028, 5.369, 22.931], [-18.604, 4.374, 22.931], [-16.028, 8.022, 22.931], [-18.604, 7.027, 22.931], [-21.181, 6.032, 22.931], [-23.757, 5.037, 22.931], [-26.334, 4.042, 22.931], [-21.181, 8.685, 22.931], [-23.757, 7.69, 22.931], [-26.334, 6.695, 22.931], [-28.91, 5.7, 22.931], [-31.487, 4.705, 22.931], [-28.91, 8.353, 22.931], [-31.487, 7.358, 22.931]]}, "structure_relaxed_by_DFT": {"cell_angstrom": [[0.0, 5.306, 0.0], [-20.613, 0.0, 0.0], [0.0, 0.0, 28.431]], "elements": ["Si", "Si", "Si", "Si", "Zr", "Zr", "Zr", "Zr", "Zr", "Zr", "Zr", "Zr", "Si", "Si", "Si", "Si", "Si", "Si", "Si", "Si", "Zr", "Zr", "Zr", "Zr", "Zr", "Zr", "Zr", "Zr", "Si", "Si", "Si", "Si", "Si", "Si", "Si", "Si", "Zr", "Zr", "Zr", "Zr", "Zr", "Zr", "Zr", "Zr", "Si", "Si", "Si", "Si", "Si", "Si", "Si", "Si", "Zr", "Zr", "Zr", "Zr", "Zr", "Zr", "Zr", "Zr", "Si", "Si", "Si", "Si", "Mo", "Mo", "Mo", "Mo", "Mo", "Mo", "Mo", "Mo", "Mo", "Mo", "Mo", "Mo", "Mo", "Mo", "Mo", "Mo", "Mo", "Mo", "Mo", "Mo", "Mo", "Mo", "Mo", "Mo", "Mo", "Mo", "Mo", "Mo", "Mo", "Mo", "Mo", "Mo", "Mo", "Mo", "Mo", "Mo", "Mo", "Mo", "Mo", "Mo", "Mo", "Mo", "Mo", "Mo", "Mo", "Mo", "Mo", "Mo", "Mo", "Mo", "Mo", "Mo", "Mo", "Mo", "Mo", "Mo", "Mo", "Mo", "Mo", "Mo", "Mo", "Mo", "Mo", "Mo"], "positions_angstrom": [[-3.272, 1.898, 5.5], [-13.578, 1.898, 5.5], [-8.425, 0.754, 5.5], [-18.731, 0.754, 5.5], [-0.593, 2.005, 5.85], [-10.899, 2.005, 5.85], [-5.746, 0.648, 5.85], [-16.052, 0.648, 5.85], [-2.663, 4.64, 6.326], [-12.97, 4.64, 6.326], [-7.816, 3.319, 6.326], [-18.122, 3.319, 6.326], [-5.083, 3.349, 6.205], [-15.389, 3.349, 6.205], [-10.236, 4.609, 6.206], [-20.542, 4.609, 6.206], [-6.059, 1.963, 8.141], [-16.365, 1.963, 8.141], [-0.906, 0.69, 8.142], [-11.212, 0.69, 8.142], [-3.336, 1.999, 8.307], [-13.642, 1.999, 8.307], [-8.488, 0.654, 8.307], [-18.795, 0.654, 8.307], [-5.422, 4.644, 8.825], [-15.728, 4.644, 8.825], [-0.268, 3.316, 8.825], [-10.575, 3.316, 8.825], [-7.848, 3.38, 8.988], [-18.154, 3.38, 8.988], [-2.694, 4.579, 8.988], [-13.001, 4.579, 8.988], [-8.808, 1.93, 10.721], [-19.106, 1.889, 10.708], [-3.661, 0.733, 10.702], [-13.954, 0.747, 10.726], [-6.088, 1.987, 10.924], [-16.398, 1.992, 10.888], [-0.934, 0.632, 10.88], [-11.25, 0.702, 10.92], [-8.17, 4.673, 11.405], [-18.475, 4.616, 11.432], [-3.002, 3.304, 11.407], [-13.351, 3.331, 11.421], [-0.271, 3.297, 11.519], [-10.603, 3.349, 11.508], [-5.43, 4.637, 11.521], [-15.744, 4.628, 11.533], [-6.326, 0.874, 13.938], [-16.716, 0.659, 13.36], [-1.22, 1.904, 13.355], [-11.45, 1.848, 13.931], [-8.801, 2.119, 13.426], [-19.114, 1.904, 13.46], [-3.617, 0.646, 13.406], [-13.993, 0.717, 13.475], [-0.649, 4.587, 13.8], [-10.974, 4.578, 13.775], [-5.792, 3.469, 13.835], [-16.126, 3.263, 13.805], [-3.065, 3.299, 14.159], [-13.493, 3.466, 14.211], [-8.343, 4.761, 14.13], [-18.586, 4.526, 14.231], [-14.771, 4.557, 16.231], [-14.799, 7.23, 16.17], [-17.349, 6.228, 16.02], [-19.926, 5.351, 16.251], [-17.429, 8.867, 16.269], [-20.01, 8.009, 16.138], [-22.525, 6.947, 16.012], [-25.188, 5.871, 16.139], [-27.662, 4.806, 16.251], [-22.59, 4.372, 16.247], [-25.077, 8.497, 16.28], [-27.729, 7.444, 16.211], [-30.272, 6.41, 16.113], [-32.865, 5.505, 16.142], [-30.238, 3.744, 16.183], [-32.814, 8.129, 16.244], [-13.509, 3.712, 18.42], [-13.506, 6.358, 18.415], [-16.09, 5.389, 18.405], [-18.65, 4.412, 18.408], [-16.078, 8.015, 18.412], [-18.645, 7.06, 18.4], [-21.24, 6.096, 18.414], [-23.809, 5.071, 18.411], [-26.399, 4.017, 18.439], [-21.223, 8.725, 18.406], [-23.805, 7.704, 18.393], [-26.39, 6.676, 18.419], [-28.986, 5.656, 18.414], [-31.549, 4.674, 18.411], [-28.977, 8.315, 18.417], [-31.54, 7.318, 18.418], [-14.789, 4.538, 20.651], [-14.789, 7.191, 20.651], [-17.366, 6.196, 20.651], [-19.943, 5.201, 20.651], [-17.366, 8.849, 20.651], [-19.943, 7.854, 20.651], [-22.519, 6.86, 20.651], [-25.096, 5.865, 20.651], [-27.672, 4.87, 20.651], [-22.519, 4.206, 20.651], [-25.096, 8.518, 20.651], [-27.672, 7.523, 20.651], [-30.249, 6.528, 20.651], [-32.826, 5.533, 20.651], [-30.249, 3.875, 20.651], [-32.826, 8.186, 20.651], [-13.501, 3.709, 22.874], [-13.501, 6.362, 22.874], [-16.078, 5.367, 22.874], [-18.654, 4.372, 22.874], [-16.078, 8.02, 22.874], [-18.654, 7.025, 22.874], [-21.231, 6.03, 22.874], [-23.808, 5.035, 22.874], [-26.384, 4.04, 22.874], [-21.231, 8.683, 22.874], [-23.808, 7.688, 22.874], [-26.384, 6.694, 22.874], [-28.961, 5.699, 22.874], [-31.537, 4.704, 22.874], [-28.961, 8.352, 22.874], [-31.537, 7.357, 22.874]]}, "notes_on_the_results": {"warnings": ["The ceramic itself would cleave for less than the work of adhesion, at 3.58 J/m²."]}, "run_times": ["search of a film's placings with PET-MAD (128 atoms): 81 s on 16 vCPUs (AMD EPYC).", "r²SCAN+rVV10 relaxation of a slab, 5 runs (64 to 128 atoms): 52 to 429 s each on 16 vCPUs (AMD EPYC)."]}